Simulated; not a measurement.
{"molecule": "FeCl2(CO)", "what": "The cross section and rate for the ionisation of carbonyldichloroiron by electrons, with its polarisability, in the gas", "formula": "CCl2FeO", "ligands": {"CO": "carbonyl"}, "about": "Each species is calculated as one molecule in vacuum, in its lowest form found. Molecules are chosen to fill series, and some have never been made.", "series": ["The ions of MCl2(CO), in the gas", "The ions of Fe(CO)X2, in the gas", "The ions of FeClₙ(CO), in the gas", "The ions of FeCl2(CO)ₙ, in the gas"], "method": {"structure": "The lowest form found of the neutral, a quintet, from starts that the learned potential OrbMol-v2 proposed. It was relaxed in ωB97X-D3(BJ), in PySCF.", "cross_section": "The binary-encounter-Bethe (BEB) model of Kim and Rudd (Phys. Rev. A 50, 3954), a formula with no fitted constant, on the binding and kinetic energies of Hartree–Fock orbitals from PySCF 2.15.1. Those are in def2-TZVP. The level with the largest share (90%) of the orbital that ωB97X-D3(BJ)'s ion lacks is moved to ωB97M-V's vertical ionisation energy, as is any that lies above that, and the others keep Hartree–Fock's energies, which are often too deep. The rates depend strongly on those levels, so they're rougher than the peak. It's the total over all the ions that a collision gives, but leaves out excitation followed by autoionisation. Orbitals of like energies are listed together. Atoms beyond Ne have that basis uncontracted, and SBKJC core potentials, after Huo and Kim (Chem. Phys. Lett. 319, 576). Ionisation from those cores is left out.", "on_G₀W₀'s_levels": "The same sum, on ωB97X-D3(BJ)'s orbitals in that basis, with their binding energies from PySCF's G₀W₀ (density-fitted, by analytic continuation), and with no level moved. Each estimates a band of the photoelectron spectrum, without spin–orbit coupling, though beyond about 20 eV a real band often breaks up into satellites. Levels that DFT puts deeper than 40 eV only keep DFT's energies, and are marked so. A level's make-up is Löwdin's, in the free atoms' orbitals. Each spin has levels of its own, which only roughly stand for the ion's multiplets.", "dipole_and_polarisability": "ωB97M-V without its VV10 term, in PySCF, with all electrons in x2c-TZVPPall and diffuse functions. The polarisability is the electronic part alone, from the dipole in small static fields."}, "checks_against_measurements": ["On 1 measured peak cross section of a transition metal's compound, BEB on Hartree–Fock's levels is off by 0.30 Å² (2.0%), but that is too few to judge. BEB on G₀W₀'s levels is off by 9.7%.", "The rates, and the cross sections away from the peak, aren't checked.", "On 23 measured first photoelectron bands of transition metals' compounds (mostly closed shells), G₀W₀ is off by a mean of 0.25 eV (2.6%) and at most 0.7 eV, which passes the limit of 5% that was set beforehand. Their deeper levels aren't checked.", "On 16 measured polarisabilities (of hydrides, halides, three metallocenes and OsO4), ωB97M-V is off by a mean of 0.31 Å³ (3.6%), which passes the limit of 6% that was set beforehand, as do its trends. It had no case like this one, so this counts as unchecked."], "vertical_ionisation_energy_eV": {"ωB97M-V": 9.89, "PBE0-D3(BJ)": 9.6, "r²SCAN-D4": 9.3, "B2GP-PLYP-D3(BJ)": 9.75, "CCSD(T)": 9.59}, "Hartree–Fock_orbitals_[binding_eV,kinetic_eV,electrons]": [[11.8, 31.9, 2], [11.9, 36.5, 1], [12.0, 27.6, 1], [12.2, 22.7, 4], [13.0, 25.7, 2], [13.1, 34.6, 1], [13.7, 170.1, 1, "moved to the ionisation energy"], [13.9, 26.7, 1], [17.7, 109.7, 1], [17.8, 188.7, 1], [18.8, 42.8, 1], [19.2, 70.7, 1], [19.4, 55.5, 3], [19.9, 169.3, 2], [20.1, 194.1, 1], [20.8, 140.5, 1], [23.8, 72.2, 2], [28.5, 15.4, 3], [28.8, 18.3, 1], [43.4, 79.1, 2], [68.7, 102.0, 1], [70.4, 102.7, 2], [81.7, 105.0, 2], [83.8, 106.1, 1], [111.3, 55.7, 1], [121.9, 56.8, 1], [311.3, 436.2, 2], [564.4, 794.4, 2]], "BEB_cross_section_Å²": {"10 eV": 0.00201, "12 eV": 0.0587, "15 eV": 1.47, "20 eV": 3.89, "30 eV": 7.49, "50 eV": 10.6, "70 eV": 11.4, "100 eV": 11.3, "200 eV": 9.35, "500 eV": 5.75, "1000 eV": 3.57}, "its_peak": {"eV": 80, "Å²": 11.5}, "BEB_rate_coefficient_for_Maxwellian_electrons_m³_per_s": {"kT = 2 eV": {"value": 1.8e-16, "with_the_methods'_highest_and_lowest_ionisation_energies": [1.8e-16, 1.9e-16]}, "kT = 3 eV": {"value": 1.8e-15, "with_the_methods'_highest_and_lowest_ionisation_energies": [1.8e-15, 1.9e-15]}, "kT = 5 eV": {"value": 1.3e-14, "with_the_methods'_highest_and_lowest_ionisation_energies": [1.3e-14, 1.4e-14]}, "kT = 10 eV": {"value": 7.5e-14, "with_the_methods'_highest_and_lowest_ionisation_energies": [7.5e-14, 7.5e-14]}}, "on_G₀W₀'s_levels": {"G₀W₀_levels_[binding_eV,kinetic_eV,electrons,make-up]": [[9.9, 149.0, 1, "79% Fe 3d"], [10.8, 73.4, 1, "70% Cl 3p"], [11.0, 50.9, 2, "90% Cl 3p"], [11.4, 23.8, 1, "96% Cl 3p"], [11.4, 47.2, 1, "82% Cl 3p"], [11.6, 27.0, 3, "93% Cl 3p"], [12.2, 42.1, 1, "79% Cl 3p"], [12.3, 28.1, 2, "94% Cl 3p"], [12.6, 185.2, 1, "96% Fe 3d"], [13.2, 34.8, 1, "78% Cl 3p"], [13.4, 173.7, 1, "83% Fe 3d"], [14.4, 170.3, 2, "88% Fe 3d"], [15.0, 131.3, 1, "65% Fe 3d, 28% Cl 3p"], [16.9, 44.6, 1, "38% C 2s, 32% C 2p"], [17.3, 64.7, 1, "29% C 2s, 27% C 2p"], [18.4, 55.9, 4, "69% O 2p, 28% C 2p"], [21.2, 72.0, 2, "57% O 2p, 20% O 2s"], [24.3, 15.9, 4, "93% Cl 3s"], [37.5, 80.3, 2, "57% O 2s"], [62.8, 102.6, 3, "100% Fe 3p", "DFT's"], [67.8, 104.4, 2, "100% Fe 3p", "DFT's"], [69.1, 105.0, 1, "100% Fe 3p", "DFT's"], [98.3, 55.6, 1, "99% Fe 3s", "DFT's"], [103.4, 56.4, 1, "99% Fe 3s", "DFT's"], [284.7, 435.4, 2, "99% C 1s", "DFT's"], [527.5, 793.7, 2, "100% O 1s", "DFT's"]], "BEB_cross_section_Å²": {"10 eV": 0.00282, "12 eV": 0.266, "15 eV": 1.86, "20 eV": 4.5, "30 eV": 8.45, "50 eV": 11.9, "70 eV": 12.8, "100 eV": 12.7, "200 eV": 10.6, "500 eV": 6.52, "1000 eV": 4.05}, "its_peak": {"eV": 82, "Å²": 12.9}, "BEB_rate_coefficient_for_Maxwellian_electrons_m³_per_s": {"kT = 2 eV": 2.5e-16, "kT = 3 eV": 2.3e-15, "kT = 5 eV": 1.6e-14, "kT = 10 eV": 8.5e-14}, "agreement": "Its first level, at 9.86 eV, is within 1% of ωB97M-V's vertical ionisation energy. Its peak is 12% above that on Hartree–Fock's levels, and its rate at kT = 3 eV is 25% above theirs."}, "in_ωB97M-V": {"dipole_moment_D": 3.09, "mean_polarisability_Å³": 10.4}, "atoms_in_ωB97X-D3(BJ)_Å": "Fe 0.000 0.000 0.000; Cl 1.626 0.033 -1.424; Cl -1.702 -0.894 0.987; C 0.157 1.943 0.955; O 0.239 2.947 1.442", "run_times": ["ωB97X-D3(BJ) relaxations of a neutral species, with its vibrations, and its single points in four functionals and with spin–orbit coupling, and its ions at that structure, its Hartree–Fock orbitals and its dipole in small fields, in PySCF (5 atoms): 2,081 s on 4 vCPUs (AMD EPYC).", "ωB97X-D3(BJ) single points of a neutral and its cation, with the neutral's Hartree–Fock orbitals and G0W0 levels, in PySCF (5 atoms): 68 s on 4 vCPUs (AMD EPYC)."]}